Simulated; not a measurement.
{"formula": "MnSbO2At", "space_group": "P2_1/m", "property": "one free layer's structure and bands, and the energy to peel it off the crystal", "method": {"name": "r²SCAN+rVV10, with HSE06 for the gap that is marked so", "program": "dft", "known_error": "Layers with moments or a Hubbard U are all but untested against measurement, and in our tests of r²SCAN+rVV10 on others its exfoliation energies lay within the wide scatter of measurements for three crystals and 35% under the one measurement for a fourth, the gaps of 11 monolayers were on average a fifth narrower than tunnelling spectra give on a substrate (which itself narrows them), and the ionisation energies of three dichalcogenides were within 0.15 eV of the usual values on a substrate, so that with the narrow gaps their affinities came out 0.4 to 0.6 eV too large, while wide-gap BN's ionisation energy was 1.5 eV too small. Those tests were all without HSE06."}, "notes": ["Energies are for each Å² that the layer has in the crystal.", "Here k is in the reciprocal vectors of the layer's cell.", "The layer's other figures leave out spin–orbit coupling.", "The free layer keeps the order of spins that it has within the crystal, though the crystal as a whole is antiferromagnetic, and no other was tried.", "The crystal's spins or orbitals distort it. The bulk structure given here averages that out, but the layer keeps it, and its strain and contacts are counted from the distorted crystal.", "The layer was relaxed with about 14 Å of vacuum between its images, keeping its symmetry, and wasn't tested for distortions or unstable vibrations. Its cell is converged to about 0.3% by its stress, with any steps made between relaxations in fixed cells.", "The space group and the ground state are the bulk crystal's, as are the sizes of the errors in the later notes, though their warnings about the method hold for the layer too.", "The remaining notes are on the crystal's structure and ground state.", "Nearly all the compounds of At from which the hull is built are copies of like elements' compounds, so a missing competing phase is likelier than usual.", "Spin–orbit coupling, left out unless a result names it, is strong in At. In our r²SCAN tests it raised four astatides' formation energies by 0.2 eV per At atom, lowered KAtF₄'s by as much, and narrowed the astatides' gaps by up to 0.9 eV.", "Without a U, the gap in r²SCAN+rVV10 of a compound with moments on an open d shell can be several times too narrow.", "With spin–orbit coupling a gap in r²SCAN+rVV10 is usually too narrow, so it needn't be nearer the real one than the gap without.", "r²SCAN+rVV10 can choose the wrong magnetic order, or give one to a crystal that really has none."], "caution": "Some of these results are doubtful; see the notes after them.", "structure": {"free_layer": {"layer_group_in_its_standard_setting": "p-1", "cell": {"a": 7.776, "b": 8.1, "gamma": 118.71}, "columns": ["element", "x", "y", "height_Å", "moment_within_its_sphere_μB"], "atoms": [["Mn", 0.3125, 0.8737, -0.953, -4.04], ["Mn", 0.8122, 0.8823, -0.891, 4.09], ["Mn", 0.1878, 0.1177, 0.891, 4.09], ["Mn", 0.6875, 0.1263, 0.953, -4.04], ["Sb", 0.5615, 0.3793, -1.194, 0.0], ["Sb", 0.0697, 0.3814, -1.152, 0.0], ["Sb", 0.9303, 0.6187, 1.152, 0.0], ["Sb", 0.4385, 0.6207, 1.194, 0.0], ["O", 0.8232, 0.4022, -0.258, -0.01], ["O", 0.325, 0.3942, -0.245, 0.01], ["O", 0.4513, 0.1422, -0.188, -0.04], ["O", 0.9478, 0.1519, -0.036, 0.04], ["O", 0.0522, 0.8481, 0.036, 0.04], ["O", 0.5487, 0.8578, 0.188, -0.04], ["O", 0.675, 0.6058, 0.245, 0.01], ["O", 0.1768, 0.5978, 0.258, -0.01], ["At", 0.1292, 0.024, -3.063, 0.0], ["At", 0.5155, 0.7831, -3.057, 0.0], ["At", 0.4845, 0.2169, 3.057, 0.0], ["At", 0.8708, 0.976, 3.063, 0.0]], "relaxed_in": "r²SCAN+rVV10"}, "bulk_crystal": {"cell": {"a": 7.191, "b": 4.099, "c": 7.353, "beta": 92.3}, "sites": [["Mn", "2e", 0.132, 0.25, 0.0885], ["Sb", "2e", 0.6183, 0.25, 0.1595], ["O", "2e", 0.4021, 0.25, 0.9558], ["O", "2e", 0.8502, 0.25, 0.0096], ["At", "2e", 0.236, 0.25, 0.4513]], "relaxed_in": "r²SCAN+rVV10", "starting_structure": "a guess, made by putting other elements into another crystal's structure, with its cell estimated from like compounds, by learned potentials and a fit to DFT's volumes"}}, "values": {"exfoliation_energy_meV_per_Å2": null, "exfoliation_energy_without_relaxing_the_layer_meV_per_Å2": 29.5, "layer_band_gap_eV": null, "layer_spacing_in_the_crystal_Å": 7.35, "shortest_contact_between_layers_Å": 3.64}, "ground_state": {"method": "r²SCAN+rVV10", "program": "dft", "energy_above_hull_meV_per_atom": 97, "magnetic_order": "antiferromagnetic"}, "notes_on_the_results": {"notes": ["As the free layer relaxes it breaks or forms bonds (At–Mn goes from 4.98 to 2.93 Å), so it's no longer the crystal's layer. So the relaxed layer's figures are unreliable, and none is given as a value. Its structure is given as its runs left it.", "The layer changes its shape when it's freed, with atoms moving by up to 2.7 Å.", "The layer's gap comes out indirect, with its valence top at Γ and its conduction bottom at k = (0, 0.5), but by under 0.1 eV, too little for the method to settle.", "In HSE06, by the DFT code, at the same positions and without spin–orbit coupling, the layer's gap is 3.06 eV. The crystal's gap in HSE06 is 2.12 eV.", "In the DFT code's r²SCAN+rVV10, the layer's gap is 1.96 eV with spin–orbit coupling and 2.24 eV without. The edges weren't searched for, so the gap with it may be narrower. The run with the coupling was started with the spins along the layer's normal.", "The shortest contact between the crystal's layers is Sb–At, which may be partly a chemical bond, unlike those in the van der Waals crystals of our tests.", "The remaining notes are on the crystal's structure and ground state.", "In its magnetic order, a distortion strains the crystal by up to 0.4% and shifts atoms by up to 0.03 Å, which is averaged out in the structure that is given.", "The ground state's band edges weren't searched for again with spin–orbit coupling, so its gap with that may be too wide."]}, "run_times": {"this_property": ["r²SCAN+rVV10 single point, 5 runs (20 atoms, spin-polarised): from 35 s to 61 s (both of those: 36 k-points) on 16 vCPUs, summing to 4.0 min.", "r²SCAN+rVV10 relaxation in a fixed cell, 11 runs (20 atoms, 9 k-points, spin-polarised, cell with vacuum): from 64 s (4 steps) to 39 min (32 steps) on 16 vCPUs, summing to 1.8 h.", "r²SCAN+rVV10 single point with band energies, 7 runs (20 atoms, 9 k-points, spin-polarised, cell with vacuum): from 37 s (bands at 15 k-points) to 3.8 min (bands at 60 k-points) on 16 vCPUs, summing to 16 min.", "HSE06 single point with band energies, 2 runs (20 atoms, spin-polarised): 68 s (6 k-points, bands at 1 k-point, cell with vacuum) and 83 s (3×3×3 k-mesh, bands at 2 k-points) on 32 vCPUs (Intel Xeon).", "PBEsol+U single point (20 atoms, 8 k-points, spin-polarised): 26 s on 4 vCPUs (Intel Xeon).", "HSE06 single point (20 atoms, 3×3×3 k-mesh, spin-polarised): 51 s on 32 vCPUs (Intel Xeon).", "r²SCAN+rVV10+SOC single point with band energies (20 atoms, 9 k-points, bands at 19 k-points, cell with vacuum): 19 min on 16 vCPUs (Intel Xeon).", "Together these used 41 vCPU-hours."]}}